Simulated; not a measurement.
{"formula": "SmScSi", "space_group": "I4/mmm", "property": "electron–phonon coupling and superconductivity", "method": {"name": "An attempt at harmonic phonons and their coupling to the electrons by linear response in r²SCAN, without spin–orbit coupling, and then at the isotropic Eliashberg equations, with an assumed μ* of 0.13, the conventional value (arXiv:cond-mat/9604124), which we take at the phonons' root mean square energy", "program": "our DFT code", "known_error": "In our tests on 39 superconductors it gave 0.3 to 5.5 times the measured transition temperature, and typically 1.3 times, on 20 its λ was typically 1.5 times the value inferred from experiment, and a few metals that hardly superconduct, or don't, got transitions of up to 12 K, but no crystal in those tests has 4f moments."}, "notes": ["The remaining notes are on the crystal's structure and ground state.", "Sm is calculated as trivalent, with its 4f electrons held in the core, so their moment and levels are left out. Its PAW file is pslibrary's, regenerated with an added f projector that was set by agreement with VASP.", "r²SCAN can give a metal moments that are too large, or that the real one lacks, and can choose the wrong order."], "values": {"electron_phonon_coupling_lambda": null, "superconducting_temperature_without_4f_moments_K": null}, "structure": {"cell": {"a": 4.26, "c": 15.724}, "sites": [["Sm", "4e", 0, 0, 0.1776], ["Sc", "4c", 0, 0.5, 0], ["Si", "4e", 0, 0, 0.3765]], "relaxed_in": "r²SCAN", "starting_structure": "a measured one from the Crystallography Open Database"}, "ground_state": {"method": "r²SCAN", "program": "our DFT code", "energy_above_hull_meV_per_atom": 0, "magnetic_order_without_4f_moments": "ferromagnetic"}, "notes_on_the_results": {"notes": ["No value is given. The ground state has moments, which a run in PBEsol didn't keep, and this calculation is of the crystal without them.", "The run for the linear response has 2.9 times as many states at the Fermi level as the ground state's, so its coupling could be that of another state. Relaxed again, its volume is 0.2% larger. The run's numbers follow all the same. They may be far off.", "Our DFT code relaxed the crystal again in r²SCAN, where its volume is 0.2% larger. Linear response gave its harmonic phonons and their coupling to the electrons, on a mesh that stands for a supercell 12 Å wide. The electrons' smearing of 0.4 eV, with which the phonons were calculated, can hide a weak charge-density wave. For the sums over the Fermi surface, the phonons and their coupling were interpolated onto a much denser mesh.", "Coupling: λ = 0.73, with 1.52 states per eV per atom at r²SCAN's Fermi level. The density of states is averaged over much less than 0.1 eV, and a mean over that range differs from it. The phonons that couple have a logarithmic mean of 14.1 meV and a root mean square of 17.7 meV, so λ⟨ω²⟩ = 230 meV². That product goes inversely as the mass of the atoms that move, so it weighs light atoms most, and compares the strength of scattering only between crystals of like masses. The highest phonon is 33.5 meV.", "Phonons under 11.9 meV give half of λ. By wavevector, the 40% of the zone that couples most strongly gives half. The three lowest of the 18 branches give 35%. By the atoms that move, Sm gives 0.39, Sc gives 0.22 and Si gives 0.13.", "Transition: the isotropic Eliashberg equations give 4.5 K with an assumed repulsion of μ* = 0.13 at the phonons' root mean square energy, 6.0 K with 0.10 and 3.3 K with 0.16. McMillan's formula gives 4.9 K, and Allen and Dynes's 5.1 K.", "The anisotropic equations, which let the gap vary over the Fermi surface as it can in a clean crystal, and follow the density of states away from the Fermi level, give 5.3 K. At a quarter of that temperature, the middle 90% of the states at the Fermi level have gaps of 0.59 to 1.05 meV, a spread of 58% of their mean.", "The coupling makes the electrons 1 + λ = 1.73 times as heavy, and with that their heat capacity over the temperature is γ = 18.56 mJ/(mol K²) per formula unit. The bands alone give a plasma energy of E = 2.7 eV and a Fermi speed of v = 0.21 × 10⁶ m/s, in the mean over directions. Without defects, the London penetration depth is then ħc√(1 + λ)/E = 97 nm. Mitrović's fit gives a superconducting gap of Δ = 0.705 meV for the isotropic transition, and so a coherence length of ħv/(πΔ(1 + λ)) = 35.6 nm.", "With an eighth of the points on the mesh for the Fermi surface, λ comes out within 1%, and the transition within 0.1 K. The full mesh's density of states is within 3% of the converged one. The phonons' own mesh wasn't refined. The phonons were calculated directly at none of the wavevectors that would double the primitive cell, so an instability there could be missed.", "The Fermi level lies on a narrow peak, where the density of states is 38% above its mean over about 0.2 eV either way. The smeared phonons don't feel that peak, and scattering would wash it out, so λ may be too high. Spin fluctuations are left out, and if they are strong here they would lower the transition, or remove it. The 4f moments of Sm, which would break the pairs and could remove any transition, are left out."]}, "run_times": {"this_property": ["Our DFT code, r²SCAN single point, 2 runs (6 atoms): 6 s (64 k-points) and 12 s (800 k-points) on 4 vCPUs (AMD EPYC).", "Our DFT code, r²SCAN relaxation (6 atoms, 288 k-points, 5 steps): 12 s on 4 vCPUs (AMD EPYC).", "Our DFT code, r²SCAN DFPT electron–phonon coupling with its ground state, Boltzmann resistivity and Eliashberg equations (6 atoms, 243 k-points, 9-point q-mesh, 4,608-point fine k- and q-mesh): 26 min on 16 vCPUs (AMD EPYC).", "Together these used 6.8 vCPU-hours."]}}